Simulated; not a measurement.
{"formula": "Co4GaGe3", "space_group": "R3", "property": "surface energy and work function", "of": {"face": "(1 0 -1 1)", "terminations": ["Co, with Ge at 0.15 Å beneath it as cut", "Co, with Ge at 0.10 Å beneath it as cut"]}, "method": {"name": "r²SCAN on a slab", "program": "dft", "known_error": "In our r²SCAN tests on four faces of Fe and Ni, work functions were 0.25 to 1.0 eV too low, and Fe's mean surface energy matched measurement; other magnets' are untested."}, "notes": ["The slab was started in the crystal's magnetic order, and no other was tried at the face.", "The surface stress is rough: in our test on one face of a metal, it went from 0.8 to 1.9 N/m with the mesh and the thickness.", "The moments are sizes, for each element's outermost atoms, however deep those lie. Each is within a sphere whose radius is about 0.4 of its atom's shortest bond, so a change in that bond at the face changes the value by that alone.", "The cut breaks 23.5 Co–Ge (2.35 to 2.61 Å), 18.8 Co–Co (2.79 to 2.85 Å), 4.7 Co–Ga (2.42 Å) and 4.7 Ga–Ge (2.84 Å) bonds per nm², for the two new faces together.", "The slab's two sides differ, so its energy and stress are their means, and any pair of numbers is in the order of the terminations.", "The slab is bare and stoichiometric. A learned potential (PET-OMat) chose its cut and starting positions, from which r²SCAN relaxed it, with its middle held. A reconstruction may have been missed, and no other thickness was tried.", "The remaining notes are on the crystal's structure and ground state.", "r²SCAN puts the magnetic metals Cr, Fe and Co too low in energy beside many of their compounds, so one that has been made can seem unstable, most of all where that element is among its competing phases.", "r²SCAN can give a metal moments that are too large, or that the real one lacks, and can choose the wrong order."], "structure": {"cell": {"a": 6.487, "c": 8.068}, "sites": [["Co", "3a", 0, 0, 0], ["Co", "9b", 0.0124, 0.2566, 0.4792], ["Ga", "3a", 0, 0, 0.7016], ["Ge", "9b", 0.1021, 0.713, 0.913]], "relaxed_in": "r²SCAN", "starting_structure": "a calculated one from the Materials Project", "slab": {"atoms": 24, "thickness_A": 13.8, "surface_cell": {"a": 4.61, "b": 4.61, "gamma": 90.6}}}, "values": {"mean_surface_energy_J_per_m2": 1.41, "work_function_eV": [4.58, 4.61], "mean_tensile_surface_stress_averaged_over_directions_N_per_m": 3.3, "outer_atoms_move_out_from_slab_middle_A": [{"Co": -0.22}, {"Co": -0.17}], "moment_within_spheres_of_topmost_atoms_μB": [{"Co": 1.17}, {"Co": 1.26}], "their_moment_within_spheres_in_the_crystal_μB": [{"Co": 0.89}, {"Co": 0.89}]}, "ground_state": {"method": "r²SCAN", "program": "dft", "energy_above_hull_meV_per_atom": 39, "magnetic_order": "ferromagnetic"}, "notes_on_the_results": {"notes": ["Another cut of this face gives 1.44 J/m², as the mean of its two sides."]}, "run_times": {"this_property": ["The learned potential PET-OMat, first guess at the structure, which DFT may not use (8 atoms): 10 s on 4 vCPUs (Intel Xeon).", "The learned potential PET-OMat, screening and relaxations of candidate slabs, 3 runs (at most 96 atoms): from 60 s (1 face) to 4.7 min (13 faces) on 16 vCPUs (AMD EPYC), summing to 7.0 min.", "r²SCAN relaxation in a fixed cell, 4 runs (spin-polarised, cell with vacuum): from 2.6 min (32 atoms, 48 k-points, 6 steps) to 6.4 min (24 atoms, 64 k-points, 9 steps) on 16 vCPUs (AMD EPYC), summing to 16 min.", "r²SCAN single point, 7 runs (spin-polarised): from 2.1 min (8 atoms, 2,160 k-points) to 4.5 min (32 atoms, 108 k-points, cell with vacuum) on 16 vCPUs (AMD EPYC), summing to 22 min.", "Together these used 12 vCPU-hours.", "These runs were for 4 cuts of its faces together."]}}